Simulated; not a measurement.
{"material": "amorphous SiO₂/largely crystalline HfO₂ with an oxide layer of 75% Ba and 25% Sc", "family": "dipole layers between amorphous silica and largely crystalline hafnia", "design": {"dopant": "Ba", "codopant": "Sc", "share": 25}, "added_cations_1e14_per_cm2": {"Ba": 5.44, "Sc": 1.81}, "method": "Learned potentials made this structure. NEP89 quenched the two films, and PET-MAD relaxed them, and then, with every mass set to 25 u, melted the middle of the stack at 5000 K, held it at 3200 K for 4.5 ps, cooled it to 1400 K in 9 ps and then to 100 K, and relaxed it. r²SCAN at 500 eV (PAW, Γ point, dipole correction) then relaxed it for up to 12 steps, towards 0.12 eV/Å. Atoms tagged 0 stayed where the potentials put them, and those tagged 2 moved as one body. The undoped stacks' and crystalline oxides' values were calculated beforehand in the DFT code, with the same PAW files. A threshold shift is the vacuum step of a blank, which is the same stack with a layer of HfO₂, less this stack's.", "check_against_measurements": "This method missed its check: for six elements, differences between mean shifts were 0.32 V off, where 0.25 was allowed and predicting no change gives 0.44. That supports a large change's direction, and not its size. The other quantities are unchecked. No measured shift was compared for Ba. Measured with Sc alone, in other stacks: −0.05 V for a whole film of its oxide, with fixed charge taken out (Adachi et al., ECS Transactions 11(4), 157, 2007).", "limits": "There is no silicon channel, gate metal or fixed charge, and the layer was put at the interface by hand. The potentials have no explicit long-range electrostatics. PET-MAD's energies favour large dipoles more than r²SCAN's do, so it probably exaggerates differences between layers. The slab's free faces can set its gap. The melt's height is fixed by an assumed volume for each oxide, which the added thickness mostly repeats.", "note": "This is one small glass. Its step scatters from glass to glass by 0.6 to 1.2 V, depending on the layer, so only the mean of many is a prediction. A state's shares are as the DFT code divides it among the atoms, and another division would give other shares.", "zero_of_the_shifts": "The blank only adds HfO₂ to HfO₂, which should shift nothing, yet its vacuum step lies 0.26 ± 0.05 V from that of the stack with no layer, for an unknown cause. So the zero of these shifts is unsure by about that much, and those from the blank were mostly more negative than the measured ones.", "threshold_shift_of_all_cells_V": {"mean": -1.13, "standard_error": 0.088, "cells": 126, "mean_from_the_stack_with_no_layer": -0.873}, "r2SCAN": {"vacuum_step_hafnia_less_silica_eV": 0.173, "slab_gap_eV": 4.005, "highest_filled_state_shares": {"O": 0.95, "Si": 0.0, "Hf": 0.04, "Ba": 0.0, "Sc": 0.0}, "lowest_empty_state_shares": {"O": 0.7, "Si": 0.19, "Hf": 0.02, "Ba": 0.08, "Sc": 0.0}, "threshold_shift_V": -2.002, "largest_force_left_eV_per_angstrom": 0.1, "dopants": {"Ba": {"effective_coordination_number": 4.97, "oxygen_bond_angstrom": 2.692, "share_of_its_oxygens_on_Si": 0.62, "share_of_its_oxygens_on_Hf": 0.67}, "Sc": {"effective_coordination_number": 6.03, "oxygen_bond_angstrom": 2.129, "share_of_its_oxygens_on_Si": 0.23, "share_of_its_oxygens_on_Hf": 0.92}}, "Si_O_Si_bridges": 41, "oxygens_on_one_Si": 14, "O_O_bonds": 0}, "structure_from_the_learned_potentials": {"cell_angstrom": [10.5, 10.5, 29.0], "elements": "O O Si O O Si O O O O Si Si O Si O O Si Si Si O Si O O O Si Si O O O O Si Si O O O O Si O O O O O Si O Si Si O Si O O O O Si O O O O O O O O Si O Si Si Si O O Si O O O O O Hf O O O O O O Hf Hf Hf Hf O Hf Hf O O O O O O O Hf O Hf O O O O O O Hf O Hf Hf O O Hf O Hf O O O O O Hf Hf Hf O O Hf O O O Hf O O O Hf Hf O O Hf O O O O Hf Hf O O Ba Ba Ba O O O O Ba Sc Ba O O Sc O O O Ba", "tags": "10011100110111100111001010010100011010000001010000110001011001111111010121122121211112211111222221211221122211222122111111112222111221221211222211111111111111111", "positions_angstrom": [[9.006, 8.682, 11.863], [4.109, 6.675, 7.145], [1.584, 4.051, 7.668], [9.438, 0.742, 11.024], [4.136, 4.468, 10.363], [0.914, 7.698, 16.509], [2.352, 7.379, 5.391], [8.678, 5.124, 7.285], [3.669, 1.958, 9.86], [8.7, 3.788, 9.384], [1.629, 8.667, 6.112], [8.483, 7.169, 12.314], [2.385, 5.262, 14.482], [1.491, 9.055, 9.238], [7.452, 1.343, 12.655], [1.655, 8.47, 7.738], [7.398, 9.168, 8.201], [5.342, 7.548, 13.023], [8.918, 1.798, 12.232], [0.163, 9.138, 16.369], [3.836, 0.393, 5.97], [2.869, 3.189, 7.2], [4.836, 6.949, 10.266], [0.127, 3.354, 7.504], [4.121, 8.41, 10.537], [7.943, 5.652, 5.921], [7.91, 9.407, 5.101], [10.491, 9.067, 9.8], [6.96, 10.434, 7.281], [2.496, 8.176, 10.244], [5.672, 6.67, 7.564], [6.789, 10.482, 5.66], [5.194, 10.15, 5.42], [2.018, 0.08, 9.246], [6.586, 1.538, 17.788], [5.534, 3.272, 6.326], [9.208, 9.701, 10.599], [0.074, 8.82, 5.624], [6.182, 8.06, 8.26], [6.534, 6.389, 6.233], [7.602, 4.289, 5.048], [2.514, 9.981, 5.718], [3.943, 3.288, 5.97], [4.465, 9.802, 9.761], [9.007, 8.393, 5.827], [5.993, 0.941, 16.345], [3.984, 0.674, 7.575], [2.973, 6.073, 6.139], [8.116, 2.613, 6.951], [3.692, 1.853, 5.216], [1.39, 6.004, 20.05], [2.321, 7.84, 15.684], [9.042, 3.619, 7.799], [3.614, 4.779, 5.316], [7.008, 1.477, 5.016], [4.496, 6.147, 13.097], [8.846, 6.849, 5.274], [9.166, 6.779, 13.685], [8.833, 6.024, 11.127], [8.65, 8.45, 7.425], [5.913, 5.393, 8.532], [3.569, 0.535, 9.115], [8.815, 3.458, 11.88], [8.267, 4.514, 10.775], [2.923, 3.339, 10.332], [5.393, 5.398, 10.066], [4.463, 8.616, 12.106], [1.849, 4.061, 9.286], [7.038, 2.917, 5.785], [7.881, 9.592, 9.663], [1.665, 5.462, 6.89], [2.278, 3.363, 11.764], [0.446, 5.973, 23.978], [7.714, 4.283, 15.305], [2.488, 4.2, 19.867], [8.086, 7.714, 21.969], [5.365, 0.719, 22.164], [3.871, 4.201, 18.435], [8.13, 2.463, 23.924], [3.988, 9.4, 20.309], [0.44, 2.473, 23.983], [5.162, 9.283, 18.522], [2.566, 7.721, 19.867], [10.427, 5.914, 18.599], [5.14, 5.885, 18.531], [0.438, 9.476, 23.984], [6.838, 4.214, 23.551], [7.812, 7.727, 19.822], [9.165, 9.466, 20.331], [4.726, 1.699, 15.708], [6.472, 4.179, 18.148], [6.416, 7.606, 18.24], [8.086, 4.212, 21.966], [8.13, 9.459, 23.93], [5.365, 4.219, 22.161], [1.588, 7.724, 23.555], [0.115, 0.721, 22.167], [2.598, 0.694, 19.836], [2.836, 7.73, 21.968], [1.454, 2.41, 20.063], [4.985, 5.826, 16.458], [8.086, 0.711, 21.971], [5.365, 7.722, 22.163], [9.255, 2.503, 20.249], [7.915, 3.094, 16.779], [0.113, 7.724, 22.168], [4.25, 2.47, 22.45], [6.836, 7.714, 23.554], [1.235, 7.645, 18.15], [8.986, 4.289, 18.254], [1.586, 0.724, 23.558], [8.135, 5.958, 23.924], [9.501, 2.468, 22.453], [6.682, 2.473, 20.138], [5.689, 2.467, 23.978], [2.881, 9.475, 23.929], [4.041, 0.625, 18.363], [6.641, 5.937, 20.046], [7.744, 4.247, 19.897], [3.751, 6.486, 15.12], [0.024, 2.385, 18.534], [1.451, 9.461, 19.975], [3.919, 2.435, 20.366], [7.872, 0.8, 19.883], [2.836, 4.222, 21.965], [2.886, 5.974, 23.919], [2.884, 2.477, 23.927], [9.503, 5.968, 22.452], [9.828, 2.557, 16.538], [9.14, 7.669, 18.357], [1.051, 4.192, 18.312], [9.499, 9.471, 22.456], [6.835, 0.714, 23.556], [6.698, 9.629, 19.757], [5.692, 5.968, 23.975], [4.253, 5.971, 22.447], [9.189, 5.935, 20.293], [0.115, 4.219, 22.167], [5.736, 9.868, 16.611], [3.884, 7.713, 18.301], [1.591, 4.221, 23.553], [4.249, 9.471, 22.454], [5.688, 9.467, 23.982], [2.836, 0.728, 21.972], [9.026, 10.358, 14.68], [2.724, 0.116, 16.057], [2.066, 5.818, 12.042], [3.936, 6.008, 20.284], [9.158, 0.7, 18.366], [1.275, 0.776, 18.132], [0.032, 6.332, 16.418], [7.564, 6.814, 15.931], [10.396, 9.521, 18.613], [10.497, 4.176, 14.591], [9.999, 1.724, 13.424], [6.851, 7.35, 12.454], [5.112, 2.595, 18.774], [6.628, 4.739, 10.926], [5.265, 7.982, 14.564], [7.285, 1.465, 15.484], [5.918, 3.056, 13.638]]}, "structure_after_r2SCAN": {"cell_angstrom": [10.5, 10.5, 29.0], "elements": "O O Si O O Si O O O O Si Si O Si O O Si Si Si O Si O O O Si Si O O O O Si Si O O O O Si O O O O O Si O Si Si O Si O O O O Si O O O O O O O O Si O Si Si Si O O Si O O O O O Hf O O O O O O Hf Hf Hf Hf O Hf Hf O O O O O O O Hf O Hf O O O O O O Hf O Hf Hf O O Hf O Hf O O O O O Hf Hf Hf O O Hf O O O Hf O O O Hf Hf O O Hf O O O O Hf Hf O O Ba Ba Ba O O O O Ba Sc Ba O O Sc O O O Ba", "tags": "10011100110111100111001010010100011010000001010000110001011001111111010121122121211112211111222221211221122211222122111111112222111221221211222211111111111111111", "positions_angstrom": [[8.832, 8.494, 11.856], [4.109, 6.675, 7.145], [1.584, 4.051, 7.668], [9.353, 0.596, 11.197], [4.096, 4.451, 10.264], [0.33, 7.534, 16.582], [2.352, 7.379, 5.391], [8.678, 5.124, 7.285], [3.687, 1.918, 9.82], [8.676, 3.756, 9.372], [1.629, 8.667, 6.112], [8.276, 7.016, 12.37], [1.915, 5.226, 14.404], [1.452, 9.022, 9.26], [7.33, 1.349, 12.765], [1.655, 8.47, 7.738], [7.398, 9.168, 8.201], [5.093, 7.38, 13.045], [8.818, 1.717, 12.342], [-0.476, 8.938, 16.436], [3.836, 0.393, 5.97], [2.869, 3.189, 7.2], [4.831, 6.923, 10.244], [0.127, 3.354, 7.504], [4.066, 8.344, 10.546], [7.943, 5.652, 5.921], [7.91, 9.407, 5.101], [10.465, 9.02, 9.871], [6.96, 10.434, 7.281], [2.449, 8.106, 10.228], [5.672, 6.67, 7.564], [6.789, 10.482, 5.66], [5.194, 10.15, 5.42], [1.996, 0.044, 9.252], [5.842, 1.389, 17.794], [5.534, 3.272, 6.326], [9.14, 9.584, 10.686], [0.074, 8.82, 5.624], [6.182, 8.06, 8.26], [6.534, 6.389, 6.233], [7.602, 4.289, 5.048], [2.514, 9.981, 5.718], [3.943, 3.288, 5.97], [4.418, 9.741, 9.765], [9.007, 8.393, 5.827], [5.224, 0.812, 16.363], [3.984, 0.674, 7.575], [2.973, 6.073, 6.139], [8.116, 2.613, 6.951], [3.692, 1.853, 5.216], [0.658, 5.817, 20.114], [1.751, 7.698, 15.777], [9.042, 3.619, 7.799], [3.614, 4.779, 5.316], [7.008, 1.477, 5.016], [4.118, 6.071, 13.03], [8.846, 6.849, 5.274], [8.91, 6.568, 13.74], [8.723, 5.919, 11.158], [8.65, 8.45, 7.425], [5.913, 5.393, 8.532], [3.553, 0.484, 9.113], [8.78, 3.341, 11.855], [8.194, 4.406, 10.791], [2.944, 3.294, 10.305], [5.365, 5.369, 10.055], [4.374, 8.555, 12.114], [1.82, 4.018, 9.291], [7.038, 2.917, 5.785], [7.87, 9.58, 9.662], [1.665, 5.462, 6.89], [2.375, 3.248, 11.764], [-0.324, 5.787, 24.04], [7.024, 4.188, 15.338], [1.763, 4.013, 19.922], [7.316, 7.528, 22.031], [4.596, 0.533, 22.226], [3.156, 4.034, 18.491], [7.36, 2.276, 23.986], [3.249, 9.228, 20.356], [-0.33, 2.287, 24.045], [4.43, 9.12, 18.569], [1.857, 7.544, 19.937], [9.732, 5.734, 18.673], [4.42, 5.729, 18.584], [-0.331, 9.29, 24.046], [6.068, 4.027, 23.613], [7.092, 7.555, 19.872], [8.42, 9.269, 20.383], [3.972, 1.583, 15.715], [5.75, 4.013, 18.188], [5.722, 7.453, 18.282], [7.316, 4.025, 22.028], [7.36, 9.273, 23.992], [4.595, 4.032, 22.223], [0.818, 7.538, 23.617], [-0.655, 0.535, 22.229], [1.851, 0.521, 19.9], [2.066, 7.544, 22.03], [0.694, 2.229, 20.12], [4.297, 5.708, 16.502], [7.316, 0.524, 22.033], [4.595, 7.536, 22.225], [8.509, 2.328, 20.291], [7.139, 3.009, 16.823], [-0.657, 7.537, 22.23], [3.48, 2.283, 22.512], [6.066, 7.528, 23.616], [0.563, 7.476, 18.229], [8.266, 4.129, 18.291], [0.816, 0.537, 23.62], [7.365, 5.772, 23.986], [8.731, 2.282, 22.514], [5.947, 2.293, 20.176], [4.919, 2.281, 24.04], [2.111, 9.289, 23.99], [3.3, 0.47, 18.429], [5.903, 5.763, 20.093], [7.013, 4.077, 19.953], [3.254, 6.445, 15.088], [-0.726, 2.202, 18.598], [0.713, 9.285, 20.046], [3.161, 2.266, 20.417], [7.141, 0.618, 19.946], [2.067, 4.036, 22.027], [2.116, 5.788, 23.981], [2.114, 2.291, 23.989], [8.733, 5.782, 22.514], [9.038, 2.352, 16.577], [8.441, 7.476, 18.408], [0.333, 3.996, 18.349], [8.729, 9.284, 22.518], [6.065, 0.528, 23.617], [5.96, 9.471, 19.798], [4.923, 5.781, 24.037], [3.483, 5.784, 22.508], [8.452, 5.75, 20.344], [-0.655, 4.032, 22.229], [4.932, 9.745, 16.644], [3.188, 7.532, 18.379], [0.821, 4.035, 23.615], [3.479, 9.285, 22.516], [4.918, 9.281, 24.044], [2.066, 0.542, 22.034], [8.584, 10.617, 15.046], [1.993, 0.061, 16.107], [1.666, 5.632, 11.989], [3.196, 5.824, 20.343], [8.427, 0.486, 18.415], [0.532, 0.601, 18.185], [-0.557, 6.166, 16.493], [7.048, 6.743, 16.02], [9.692, 9.328, 18.685], [9.985, 4.164, 14.774], [9.865, 1.689, 13.561], [6.629, 7.152, 12.509], [4.377, 2.417, 18.834], [6.557, 4.626, 10.903], [4.969, 7.785, 14.592], [6.492, 1.371, 15.482], [5.386, 2.843, 13.566]]}, "run_times": ["melt and quench of 2 cells with the learned potential PET-MAD, 64 runs (161 atoms): 2,143 to 4,355 s each on 4 vCPUs (AMD EPYC, Intel Xeon).", "r²SCAN relaxation, 127 runs (161 atoms): 105 to 1,159 s each on 16 vCPUs (AMD EPYC, Intel Xeon).", "HSE06 single point, 4 runs (161 atoms): 403 to 1,160 s each on 16 vCPUs (AMD EPYC, Intel Xeon)."]}